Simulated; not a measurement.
{"formula": "Sb2Se3", "space_group": "Pnma", "property": "sound speeds, the Debye temperature, and rough estimates of the thermal conductivity", "method": {"name": "Christoffel's equation for sound, starting from the crystal as relaxed in vdW-DF2", "program": "VASP 6.6.1", "in_general": "The elastic constants, from strained cells in the ground state's own method, give the speeds and the Debye temperature. Cahill's model gives the conductivity of a glass, and Slack's formula a rough one for the crystal, with no scattering calculated and the anharmonicity guessed from Poisson's ratio. In our test on 51 measured crystals, with r²SCAN's elastic constants, Slack's was typically off by a factor of 2.6, either way. The ground state's own program gives the stresses. Our own scripts fit the elastic constants to them, and apply the published formulas."}, "caution": "Some of these results are doubtful; see the notes after them.", "structure": {"cell": {"a": 12.883, "b": 4.184, "c": 12.195}, "sites": [["Sb", "4c", 0.039, 0.25, 0.1684], ["Sb", "4c", 0.3627, 0.25, 0.9587], ["Se", "4c", 0.0531, 0.25, 0.6298], ["Se", "4c", 0.2079, 0.25, 0.3088], ["Se", "4c", 0.3718, 0.25, 0.5517]], "relaxed_in": "vdW-DF2", "starting_structure": "a measured one from the Crystallography Open Database"}, "values": {"longitudinal_sound_speed_of_a_polycrystal_in_km/s": null, "shear_sound_speed_of_a_polycrystal_in_km/s": null, "Debye_mean_of_the_sound_speeds_in_km/s": null, "highest_sound_speed_in_any_direction_in_km/s": null, "lowest_sound_speed_in_any_direction_in_km/s": null, "acoustic_impedance_of_a_polycrystal_in_MRayl": null, "Debye_temperature_from_the_elastic_constants_in_K": null, "least_lattice_thermal_conductivity_at_300_K_by_Cahill's_model_in_W/(m_K)": null, "lattice_thermal_conductivity_at_300_K_by_Slack's_formula_in_W/(m_K)": null}, "notes_on_the_results": {"notes": ["Sound, from the elastic constants by VASP's vdW-DF2: there are no speeds to give.", "Elastic constants in GPa (atoms relaxed under strains of about 1%, x along a and y in the plane of a and b): C₁₁ = 16.0, C₁₂ = 10.7, C₁₃ = 11.5, C₂₂ = 59.4, C₂₃ = 13.8, C₃₃ = 25.1, C₄₄ = 14.0, C₅₅ = 9.5, C₆₆ = −0.7.", "The crystal is mechanically unstable, and has no moduli: the strain ε₆ lowers its energy. That strain's stiffness is so near zero that a small error could reverse this."]}, "run_times": {"this_calculation": ["The learned potential PET-OMat, finite-difference Hessian to precondition DFT's relaxation, 7 runs (20 atoms): 10 to 12 s each on 4 vCPUs (AMD EPYC), summing to 81 s.", "VASP, vdW-DF2 relaxation in a fixed cell for the elastic constants, 7 runs (20 atoms, 90 k-points): from 16 min (7 steps) to 50 min (8 steps) on 32 vCPUs, summing to 3.9 h.", "VASP, vdW-DF2 single point for the elastic constants (20 atoms, 90 k-points): 4.9 min on 32 vCPUs (AMD EPYC).", "Together these used 127 vCPU-hours."]}}